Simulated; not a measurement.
{"formula": "CdSe", "space_group": "P6_3mc", "property": "Bader charges", "method": {"name": "r²SCAN+rVV10, with Bader's analysis of the density", "program": "our DFT code", "known_error": "In our tests on over 100 crystals, our DFT code's and VASP's mean charges of an element differed by 0.01 e in the median, and by about 0.3 e at most, in perchlorates, where our DFT code's match a calculation with all the electrons."}, "notes": ["A Bader charge is not an oxidation state: in a salt it's usually smaller, and in an alloy it also counts how the atoms share the space.", "Our own script averages the atoms' charges, and gives any maximum of the density on a bond between two like atoms of a non-metal or metalloid to those atoms.", "The remaining notes are on the crystal's structure and ground state.", "A crystal with this formula and space group has been made, but this one began from another, predicted structure, and needn't have the same arrangement of atoms."], "caution": "The crystal's structure or ground state is in some doubt; see the notes after the results.", "values": {"mean_charges_e": {"Cd": 0.81, "Se": -0.81}, "mean_basin_volumes_Å3": {"Cd": 22.1, "Se": 34.7}}, "structure": {"cell": {"a": 4.316, "c": 14.081}, "sites": [["Cd", "2a", 0, 0, 0], ["Cd", "2b", "1/3", "2/3", 0.2501], ["Se", "2a", 0, 0, 0.1877], ["Se", "2b", "1/3", "2/3", 0.4379]], "relaxed_in": "r²SCAN+rVV10", "starting_structure": "a calculated one from the Open Quantum Materials Database"}, "ground_state": {"method": "r²SCAN+rVV10", "program": "our DFT code", "energy_above_hull_meV_per_atom": 0, "magnetic_order": "none"}, "notes_on_the_results": {"notes": ["The remaining notes are on the crystal's structure and ground state.", "At its size, the gap in r²SCAN+rVV10 is typically 20 to 40% too narrow, by our tests, and can be under half the real one."]}, "run_times": {"this_property": ["Our DFT code, r²SCAN+rVV10 single point with Bader charges (8 atoms, 243 k-points): 19 s on 4 vCPUs (AMD EPYC)."]}}